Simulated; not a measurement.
{"step": "CH3N(C)CHCN(CH)CH3* + O* → CH3N(C)CHCN(C)CH3* + OH*", "face": "Co(0001)", "about": "Part of a network of reactions for the thermal atomic layer deposition of Co on itself. The slab was cut from the crystal at rev-vdW-DF2's lattice (a = 2.478, c = 4.003 Å), and is 6.0 Å thick, with its lowest 50% of atoms held. It's a magnet in rev-vdW-DF2, with up to 1.7 μB on an atom, and the learned potentials that proposed its structures take no spin. In rev-vdW-DF2's tests of this slab with Cl, CO and an adatom, a finer k-mesh than the energies' moved an energy of adsorption by up to 0.02 eV (1.2%), a wider cell (where the site was the same) by 0.01 eV (0.7%), and more held layers by 0.02 eV (0.9%), where the percentages are of those energies' mean size. r²SCAN+rVV10 makes the clean slab a stronger magnet than rev-vdW-DF2 does (1.80 μB an atom against 1.67), and can stand apart on it: counted from CH₄ and H₂, it puts a C atom 0.67 eV higher, against at most 0.13 on the pure metals without spin.", "method": "Plane-wave PAW DFT in our DFT code. rev-vdW-DF2 made the structures and vibrations, from starts that learned potentials proposed, and r²SCAN+rVV10, optB88-vdW and RPBE are single points on those structures. optB88-vdW is close kin to rev-vdW-DF2, so their agreement shows little, and RPBE has no dispersion, so it binds large fragments too weakly. A star marks what is adsorbed. Each fragment is alone in its cell on a clean face, where a film that grows is crowded and rough. Energies are electronic, with no zero-point energy unless they say so. The slab is Co64, with its lowest 32 atoms held, in a cell of 0.85 nm² by 22.5 Å, with a dipole correction. Its k-mesh is 2×2 shifted for structures and 3×3 shifted for energies, which are extrapolated from a Gaussian smearing of 0.2 eV. Each energy had a search for lower electronic states. rev-vdW-DF2's also tested for a magnet, and the other methods have spin only where it found one. Wavenumbers are with the slab held still, so by the reduced mass the stretch of a bond to one of its atoms is too low, by up to about half where that atom is much the lighter. Reactants and products are each at their lowest found, and apart, from runs that aren't among those timed here. Atoms count as bonded within 1.22 times the sum of their covalent radii plus 0.1 Å, and hollows of different stacking aren't told apart.", "search": "The learned potential PET-MAD began 18 scans and 40 guesses with the bonds half made, and refined the lowest, which it also tried at 24 other places. Another learned potential climbed from 32 copies of the lowest tops. DFT tried 4 of the lowest paths, and a lower one may exist. Moves between sites and conformers are taken to be faster than the step. One calculator jumped between all these structures, which is the likely cause of any warning on its trajectory's energy.", "known_errors": ["Against 15 barriers of small molecules on Ru, Rh, Ir and NiAl, derived from measurements (three are those of functionals that match molecular beams, one of them RPBE), the mean absolute error was 0.41 eV (46% of the mean size) in rev-vdW-DF2, 0.50 (55%) in r²SCAN+rVV10, 0.35 (39%) in optB88-vdW and 0.16 (18%) in RPBE. On average rev-vdW-DF2 put the 7 from the gas 0.56 eV (77%) too low, the 5 splittings on the surface 0.29 eV (31%) too low and the 3 recombinations 0.28 eV (22%) too high. In rev-vdW-DF2, 29 differences between them of over 0.2 eV (0.87 on average) were 58% off, and 86% had the right sign. So rev-vdW-DF2 missed our pass mark (0.2 eV and 25%, with differences under 50% off and 85% right in sign). RPBE met it. Trends between faces are barely tested. No measured case had a halogen, a precursor or a large ligand, or was on Mo or a silicide.", "A random 162 steps were searched again on PET-MAD alone, about three times as hard and from another seed. In rev-vdW-DF2 its top was over 0.1 eV lower (about 14% of a typical barrier) in 24, and that much higher in 11. Only 10 of the lower ones were converged saddles that lead to the products, and those were at most 0.5 eV lower.", "As a test of the program alone, VASP made r²SCAN+rVV10 single points on the same structures for 1099 steps of smaller fragments without spin. Its barriers differed from our DFT code's by a mean 0.004 eV (0.6% of their mean size), and by at most 0.03."], "outcome": "The top is a saddle that was converged on DFT's forces, with a negative curvature along its mode. DFT relaxations from its two sides gave the structures before and after it. Those could stop at 0.05 eV/Å, so either may be a shelf and no true minimum.", "top_above_the_reactants_eV": {"rev-vdW-DF2": 1.03, "r²SCAN+rVV10": 0.98, "optB88-vdW": 1.09, "RPBE": 1.19, "range": "0.21 eV, 20% of their mean size (0.11 eV without RPBE)"}, "reaction_energy_eV": {"rev-vdW-DF2": 0.0, "r²SCAN+rVV10": -0.05, "optB88-vdW": 0.0, "RPBE": -0.05, "range": "0.05 eV, of values near zero (0.05 eV without RPBE)", "signs": "too near zero to tell"}, "rates": {"about": "By transition-state theory, at kT/h over the highest in free energy of the top and the two sides, with no tunnelling, diffusion or count of equivalent paths. Where two fragments meet, a constant is per site, and is to be multiplied by both coverages. The adsorbate's atoms vibrate harmonically on a rigid slab, with imaginary modes and those under 50 cm⁻¹ raised to that, which understates the entropy of what is loosely bound.", "°C": [200, 300, 400], "forward": {"rev-vdW-DF2_zero_point_change_to_the_top_eV": -0.13, "rev-vdW-DF2_prefactor_over_the_top_at_300_°C_per_s": "4.0e+12", "log10_rate_constant_per_s": {"rev-vdW-DF2": [2.9, 4.6, 5.9], "r²SCAN+rVV10": [3.4, 5.1, 6.2], "optB88-vdW": [2.3, 4.1, 5.4], "RPBE": [1.2, 3.3, 4.7], "range": [2.2, 1.8, 1.5], "range_without_RPBE": [1.1, 1.0, 0.8]}}, "backward": {"rev-vdW-DF2_zero_point_change_to_the_top_eV": -0.13, "rev-vdW-DF2_prefactor_over_the_top_at_300_°C_per_s": "1.5e+12", "log10_rate_constant_per_s": {"rev-vdW-DF2": [2.5, 4.2, 5.4], "r²SCAN+rVV10": [2.5, 4.2, 5.4], "optB88-vdW": [1.9, 3.7, 4.9], "RPBE": [0.3, 2.4, 3.8], "range": [2.2, 1.8, 1.6], "range_without_RPBE": [0.6, 0.5, 0.5]}}}, "in_rev-vdW-DF2": {"apart": {"CH3N(C)CHCN(CH)CH3*": "C to 3 Co (×2); C to 1 Co", "O*": "O to 3 Co", "CH3N(C)CHCN(C)CH3*": "C to 3 Co (×2); C to 1 Co", "OH*": "O to 3 Co"}, "along_the_path": {"before": {"eV_against_the_top_on_the_structures_mesh": -0.75, "parting_C11–H12_Å": 1.11, "forming_H12–O17_Å": 2.11, "bonded": "C to 3 Co (×2); C to 1 Co; N to 1 Co; O to 3 Co"}, "top": {"eV_against_the_top_on_the_structures_mesh": 0.0, "parting_C11–H12_Å": 1.42, "forming_H12–O17_Å": 1.27, "bonded": "C to 3 Co (×2); C to 1 Co; N to 1 Co; O to 3 Co"}, "after": {"eV_against_the_top_on_the_structures_mesh": -0.63, "parting_C11–H12_Å": 2.63, "forming_H12–O17_Å": 0.98, "bonded": "C to 3 Co (×2); C to 1 Co; O to 2 Co"}}, "at_the_top": {"bonds_to_the_slab_Å": {"C1–Co(s)": [1.85, 1.88, 1.88], "C9–Co(s)": [1.9], "N10–Co(s)": [2.19], "C11–Co(s)": [1.87, 1.96, 2.03], "O17–Co(s)": [1.91, 1.91, 2.21]}, "own_bonds_Å": {"C1–N2": 1.37, "N2–C3": 1.46, "N2–C7": 1.38, "C7–C9": 1.38, "C9–N10": 1.41, "N10–C11": 1.39, "N10–C13": 1.46}, "bader_charge_e": -1.67, "bader_charges_e": {"C1": -0.04, "N2": -1.15, "C3": 0.33, "C7": 0.36, "C9": 0.17, "N10": -1.12, "C11": -0.17, "C13": 0.31, "O17": -1.01}, "work_function_eV": {"clean": 5.21, "with_it": 3.62}, "d_band_centre_of_the_bonded_atoms_when_clean_eV": -1.39, "moment_of_the_cell_μB": {"clean": 106.89, "with_it": 103.5}, "largest_move_of_a_slab_atom_Å": 0.23, "wavenumbers_cm-1": "1552i 67 81 133 139 144 182 214 231 258 292 304 332 360 377 401 449 456 495 506 625 633 669 706 885 921 994 1030 1054 1087 1095 1164 1186 1251 1297 1318 1386 1392 1403 1423 1426 1439 1444 1483 2927 2934 3001 3004 3030 3042 3089", "structure_Å": "C1 0.00 0.00 1.23; N2 0.32 0.07 2.56; C3 0.57 -1.11 3.39; H4 1.64 -1.36 3.38; H5 0.23 -0.91 4.41; H6 0.00 -1.95 2.97; C7 0.61 1.36 2.96; H8 0.86 1.54 4.01; C9 0.48 2.27 1.94; N10 0.64 3.66 2.13; C11 -0.15 4.44 1.30; H12 -0.74 5.68 1.67; C13 1.36 4.22 3.28; H14 2.32 3.71 3.38; H15 0.76 4.09 4.19; H16 1.52 5.29 3.09; O17 -1.49 6.66 1.38; Co(s) 1.24 -0.59 -0.05; Co(s) 0.00 1.59 0.23; Co(s) -1.28 -0.62 0.05; Co(s) 1.27 3.73 0.04; Co(s) -1.29 3.67 0.03; Co(s) 0.08 5.90 0.02; Co(s) -2.56 5.85 0.03; Co(s) -1.24 8.03 0.08"}}, "run_times": ["a search for a fragment's poses with the learned potential PET-MAD (80 atoms): 801 s on 16 vCPUs (AMD EPYC).", "a search for a step's saddles with the learned potential PET-MAD (81 atoms): 2,026 s on 16 vCPUs (AMD EPYC).", "rev-vdW-DF2 search for a saddle and its ends in our DFT code, with the learned potential PET-MAD choosing the steps, 2 runs (81 atoms): 1,307 to 1,589 s each on 16 vCPUs (AMD EPYC, Intel Xeon).", "rev-vdW-DF2 relaxation of a slab in our DFT code (64 atoms): 82 s on 16 vCPUs (Intel Xeon).", "rev-vdW-DF2 single point on a slab in our DFT code, with a search for lower electronic states, 3 runs (64 to 81 atoms): 138 to 294 s each on 16 vCPUs (AMD EPYC, Intel Xeon).", "r²SCAN+rVV10 single point on a slab in our DFT code, with a search for lower electronic states, 2 runs (64 to 81 atoms): 241 to 520 s each on 16 vCPUs (AMD EPYC).", "optB88-vdW single point on a slab in our DFT code, with a search for lower electronic states, 2 runs (64 to 81 atoms): 240 to 277 s each on 16 vCPUs (AMD EPYC, Intel Xeon).", "RPBE single point on a slab in our DFT code, with a search for lower electronic states, 2 runs (64 to 81 atoms): 124 to 172 s each on 16 vCPUs (AMD EPYC).", "searches for saddles and their ends with a learned potential, and not DFT (81 atoms): 27 s on one shared H100.", "rev-vdW-DF2 force constants of an adsorbate by finite differences in our DFT code, 3 runs (81 atoms): 988 to 2,157 s each on 16 vCPUs (AMD EPYC, Intel Xeon)."]}